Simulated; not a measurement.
{"material": "amorphous Mo₄₄B₄₀N₁₀W₆", "nominal_atomic_percent": {"B": 40.0, "Mo": 44.0, "N": 10.0, "W": 6.0}, "how_its_cells_were_made": "The learned potential PET-MAD-S 1.6 cooled 6 melts of about 100 atoms (starting temperature 3300 to 3700 K) at 91 to 100 K/ps, with its pressure corrected to DFT's, to 45% of their starting temperature, and then to 300 K in a few ps. VASP, in r²SCAN at one k-point, without spin, then relaxed each glass's atoms and volume at 0 K. Springs keep nitrogen atoms from pairing while a cell is hot, so a real melt might lose that nitrogen as gas. So fast a quench leaves more disorder than a real glass has, and the composition may really crystallise or unmix.", "cell": "Number 3 of 6. One cell's values scatter about the glass's.", "atoms_in_the_cell": {"B": 40, "Mo": 44, "N": 10, "W": 6}, "structure": {"method": "A learned potential's quench, relaxed in r²SCAN by VASP.", "cubic_cell_side_angstrom": 10.328, "positions_angstrom": {"B": [[1.41, 4.33, 3.1], [4.78, 9.49, 7.09], [7.55, 3.88, 8.63], [9.78, 6.85, 0.87], [1.06, 7.92, 7.01], [0.82, 2.79, 3.95], [9.5, 2.52, 4.61], [3.32, 0.65, 2.29], [3.32, 9.54, 5.97], [6.21, 8.62, 0.3], [1.54, 4.87, 9.19], [8.92, 6.45, 4.81], [10.04, 0.53, 10.14], [3.88, 7.21, 2.56], [4.54, 2.38, 6.8], [4.94, 6.24, 3.51], [9.47, 1.06, 5.64], [9.5, 9.54, 5.13], [4.79, 10.27, 2.78], [3.07, 9.97, 9.64], [0.61, 5.89, 2.98], [7.31, 2.17, 2.0], [5.97, 1.78, 0.59], [5.4, 0.84, 7.29], [10.04, 7.49, 2.48], [2.24, 8.41, 10.11], [3.67, 5.34, 6.24], [10.25, 1.36, 1.27], [8.7, 1.01, 2.12], [0.92, 0.93, 7.83], [3.82, 6.22, 7.7], [2.69, 3.83, 0.08], [7.33, 8.15, 1.64], [0.68, 3.95, 8.01], [6.09, 5.07, 2.86], [2.37, 7.99, 5.75], [3.05, 3.65, 3.59], [6.75, 7.09, 6.96], [0.74, 8.91, 2.72], [4.39, 4.06, 10.03]], "Mo": [[7.52, 3.66, 3.9], [3.02, 8.38, 8.02], [1.59, 5.8, 6.88], [2.69, 1.5, 4.49], [5.51, 10.23, 9.31], [3.24, 6.13, 9.81], [2.86, 9.15, 3.75], [3.18, 0.86, 7.71], [1.62, 10.18, 1.08], [1.84, 7.3, 1.69], [8.26, 1.89, 10.25], [9.47, 3.15, 2.31], [6.82, 6.36, 4.9], [1.98, 2.46, 2.03], [8.72, 5.18, 10.01], [5.53, 7.44, 8.76], [9.1, 0.9, 7.98], [0.53, 7.59, 4.58], [0.83, 4.89, 0.96], [8.15, 7.92, 9.71], [1.0, 2.21, 9.57], [9.35, 9.28, 1.24], [5.06, 0.24, 5.01], [6.54, 4.04, 0.85], [5.74, 8.45, 3.49], [7.67, 0.95, 4.17], [3.88, 4.77, 1.86], [4.91, 4.26, 4.66], [9.18, 7.8, 6.74], [8.35, 8.45, 3.71], [5.67, 5.06, 7.34], [5.79, 6.63, 1.21], [4.61, 7.54, 5.81], [0.97, 2.45, 6.31], [4.12, 8.96, 1.05], [0.14, 0.57, 3.52], [6.79, 10.31, 1.58], [6.7, 2.31, 6.28], [4.95, 2.21, 2.65], [6.95, 9.4, 6.63], [0.51, 9.37, 8.88], [0.61, 6.94, 9.24], [8.56, 5.81, 2.49], [5.68, 2.63, 8.8]], "N": [[3.13, 2.52, 6.33], [6.87, 4.38, 5.8], [6.77, 6.09, 9.91], [9.08, 6.48, 8.43], [10.25, 4.35, 6.83], [5.9, 2.32, 4.43], [8.74, 9.23, 8.17], [0.1, 4.08, 9.39], [8.05, 0.76, 6.21], [7.77, 2.52, 8.24]], "W": [[1.08, 9.96, 6.1], [3.68, 1.72, 0.1], [3.14, 3.79, 8.1], [2.71, 5.95, 4.24], [8.44, 5.32, 6.86], [10.27, 4.72, 4.8]]}}, "density": {"method": "The volume that VASP's r²SCAN gave after the learned potential's quench.", "known_error": "Against 31 measured amorphous metals it was 3% high on average, and its root-mean-square error in a change was 9%.", "g_per_cm3": 8.89}, "resistivity": {"method": "Calculated by the Kubo–Greenwood formula, in r²SCAN without spin, by our plane-wave PAW DFT code, at 500 eV on a shifted 3×3×3 mesh. The formula's delta function is broadened to a half-width of 0.1 eV at 1/e of its height. The conductivity is averaged over the axes. The structure is VASP's relaxed one, with no thermal motion, so the temperature enters only by the Fermi function. Spin–orbit coupling, localisation beyond the cell, and a real sample's impurities, voids and surfaces are left out.", "known_error": "It narrowly missed our bar on 93 measured amorphous metals with under 40% of Mn, Fe and Co. It was about 10% low on average, and the root-mean-square error of the logarithm was 26% (32% among films), against 53% for one constant. By a split made afterwards, the 71 that are based on transition metals give 21% against 28%, with 83% of clearly different pairs in the right order, where our bar is 85%. All ten that measure over 300 µΩ cm came out at 0.4 to 0.7 of that. Only one of the 93 held nitrogen, and none was a boride or phosphide of an early transition metal.", "cautions": ["Some of these results are doubtful; see the notes after them."], "at_300_k_microohm_cm": 183.0, "at_other_broadenings_microohm_cm": {"0.05 eV": 198.0, "0.2 eV": 170.0, "0.4 eV": 160.0}, "notes_on_the_results": {"cautions": ["In this cell, the program found no broadening at which the conductivity is level at 300 K.", "Among the checked alloys that were calculated at 100 to 200 µΩ cm, one constant did as well as this method (22%), so a small difference from another such alloy may not be real."]}}, "density_of_states": {"method": "Our sums over the same levels, in r²SCAN without spin, by our plane-wave PAW DFT code, each broadened by exp(−x²/s²) with s = 0.15 eV, and counting both spins.", "known_error": "It wasn't checked against measurements. A measured Sommerfeld coefficient is larger than the bare one, by the electrons' coupling to vibrations and spins.", "at_the_fermi_level_per_ev_and_atom": 0.41}, "run_times": ["r²SCAN ground state and Kubo–Greenwood sums in our DFT code (100 atoms): 110 s on 16 vCPUs (AMD EPYC)."]}